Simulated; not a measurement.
{"formula": "Rb4UPu3S8", "space_group": "R-3m", "property": "orbital make-up of the electronic states", "method": {"name": "r²SCAN+rVV10, with Löwdin's projections of the states", "program": "our DFT code", "known_error": "In our tests on 61 crystals, our DFT code and VASP agreed within 0.05 eV on a centre and 1 point on a share nine times in ten, but another choice of orbitals often changes a share by 10 to 60% of itself, and typically moves a centre by 0.1 eV, or by 0.3 for an early metal's d and 0.7 for a metal's p."}, "notes": ["Our DFT code projects the states on free atoms' orbitals, made orthogonal by Löwdin's method, and our own script averages over energy, so counts and shares are approximate.", "A shell's centre is the mean energy of the middle 80% of its filled states, over all its element's atoms, and its marks are the means around their 10% and 90% points. Its count includes its share of the bonds, so a formally empty shell has one too.", "Energies are from the valence-band top, and states are counted down to −12 eV, or −17 for Rb 4p, U 6d, Pu 6d and S 3p. A shell may have gaps between its marks, so its centre is a mean and needn't be a level. Weight in a distant band can pull a mark far out, and the centre too.", "In reality the 5f states of U and Pu are much changed by spin–orbit coupling and by correlation, which are left out, so their figures are only a rough guide.", "The shares of the highest filled and the lowest empty state are means over any states that are degenerate with them. Those within 0.3 eV can differ, since a flatter band nearby can outweigh that state.", "The rest of the states lies in shells that aren't named, such as most elements' outer s, or in no orbital, as between the atoms. Most metals' empty p shells aren't projected on, so their neighbours' counts and shares take in part of that weight.", "The d shells of U and Pu are wide enough to take in part of the neighbours' states, so their weight in the filled states can be too high.", "These states are calculated without spin–orbit coupling, which would split Rb 4p.", "The remaining notes are on the crystal's structure and ground state.", "A partly filled 5f shell has several states in r²SCAN, and a calculation can end in one that is up to 0.1 eV per atom above the lowest, with another gap and another ranking of the magnetic orders.", "The ground state's moments on uranium and plutonium are the spins alone, without the orbital moments that spin–orbit coupling brings. The real moments on uranium and plutonium, and their order, may be quite different, or they may vanish.", "r²SCAN puts the filled 5f levels of uranium and plutonium too high and the empty ones too low, so the real gap may be much wider than r²SCAN's.", "r²SCAN+rVV10 can choose the wrong magnetic order, or give one to a crystal that really has none."], "caution": "The crystal's structure or ground state is in some doubt; see the notes after the results.", "values": {"filled_shells": {"Rb 4p": {"electrons_per_atom": 6.0, "centre_eV": -12.13, "lower_mark_eV": -12.7, "upper_mark_eV": -11.9}, "U 6d": {"electrons_per_atom": 2.0, "centre_eV": null, "lower_mark_eV": null, "upper_mark_eV": -3.0}, "U 5f": {"electrons_per_atom": 3.1, "centre_eV": -0.5, "lower_mark_eV": -3.0, "upper_mark_eV": -0.1}, "Pu 6d": {"electrons_per_atom": 2.0, "centre_eV": null, "lower_mark_eV": null, "upper_mark_eV": -2.8}, "Pu 5f": {"electrons_per_atom": 5.3, "centre_eV": -1.05, "lower_mark_eV": -2.4, "upper_mark_eV": -0.5}, "S 3p": {"electrons_per_atom": 4.7, "centre_eV": -3.43, "lower_mark_eV": -4.5, "upper_mark_eV": -2.7}}, "shares_within_0.3_eV_of_the_valence_band_top_percent": {"U 5f": 76, "Pu 5f": 15, "Pu 6d": 4, "S 3p": 4, "the rest": 2}, "shares_within_0.3_eV_of_the_conduction_band_bottom_percent": {"Pu 5f": 81, "Pu 6d": 5, "S 3p": 5, "U 5f": 4, "U 6d": 2, "the rest": 3}, "shares_of_the_highest_filled_state_percent": {"U 5f": 58, "Pu 5f": 33, "S 3p": 7, "the rest": 1}, "shares_of_the_lowest_empty_state_percent": {"Pu 5f": 87, "U 6d": 6, "Pu 6d": 5, "S 3p": 1, "the rest": 2}, "other_spins_edge_below_the_valence_band_top_eV": 2.41, "other_spins_edge_above_the_conduction_band_bottom_eV": 0.73, "top_and_bottom_have_opposite_spins": false}, "structure": {"cell": {"a": 8.322, "c": 22.738}, "sites": [["Rb", "3a", 0, 0, 0], ["Rb", "9e", 0.5, 0, 0], ["U", "3b", 0, 0, 0.5], ["Pu", "9d", 0.5, 0, 0.5], ["S", "6c", 0, 0, 0.2318], ["S", "18h", 0.1654, 0.8346, 0.5653]], "relaxed_in": "r²SCAN+rVV10", "starting_structure": "a calculated one from the Alexandria database"}, "ground_state": {"method": "r²SCAN+rVV10", "program": "our DFT code", "energy_above_hull_meV_per_atom": null, "magnetic_order": "ferromagnetic", "kind_of_order_is_decided_in_this_method": false}, "notes_on_the_results": {"notes": ["Part of U 6d lies far down, among the s bands, which pull its lower mark down to −13.3 eV, and can pull its centre too, which comes out at −5.17 eV, so neither is given as a value.", "Part of Pu 6d lies far down, among the s bands, which pull its lower mark down to −13.3 eV, and can pull its centre too, which comes out at −5.45 eV, so neither is given as a value.", "The highest energy at which Rb 4p holds most of the states is −11.58 eV, and the next band begins 6.40 eV above that.", "The remaining notes are on the crystal's structure and ground state.", "The magnetic order is undecided, since the lowest states are too close to rank with confidence.", "An order of the f orbitals shifts atoms by up to 0.01 Å, which is averaged out in the structure that is given.", "The f electrons can settle in several states here, and a plain start needn't reach the lowest. So after a first relaxation and search of the magnetic orders, our DFT code searched for it, on coarse settings and with no symmetry imposed. The r²SCAN+rVV10 structure and order were then found again, starting from that search's orbitals, which may have less symmetry than the structure that is given. A lower state may still exist, as in a larger cell. The crystal isn't compared with competing phases, since their orbitals weren't searched in that way. The ground state wasn't run with spin–orbit coupling, since such a run can't be started from chosen orbitals here."]}, "run_times": {"this_property": ["Our DFT code, r²SCAN+rVV10 single point with density of states (16 atoms, 100 k-points, 576-point k-mesh for the density of states, spin-polarised): 7.1 min on 16 vCPUs (Intel Xeon)."]}}